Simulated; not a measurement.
{"formula": "HfVAt6", "space_group": "P-31m", "property": "refractive index and optical absorption", "method": {"name": "r²SCAN+rVV10 by independent particles, moved to HSE06's gap, without excitons, local fields, phonons or spin–orbit coupling", "program": "dft", "known_error": "We have no test on magnets, and in our tests on 54 other crystals with direct gaps over 1.2 eV, it missed the refractive index measured below the gap by 3% on average."}, "notes": ["In a magnet one shift for all transitions is crude, and those within an ion's own shell, which colour many such crystals, are missing. Local fields would lower the index and the absorption most for light polarised perpendicular to its chains. If p, d or f levels of At form a band edge, spin–orbit coupling mixes them, which can brighten a weak or forbidden transition, though not one that parity forbids.", "HSE06 can hold up moments and open a false gap in a compound that is really a metal, as many with one d electron or a mixed valence are.", "The onsets share the error of HSE06's gap. In our tests on 44 magnetic insulators of 3d metals, HSE06 missed the measured gap, mostly an edge of absorption, by 0.7 eV on average, and was usually too wide.", "The remaining notes are on the crystal's structure and ground state.", "Nearly all the compounds of At from which the hull is built are copies of like elements' compounds, so a missing competing phase is likelier than usual.", "Spin–orbit coupling, left out unless a result names it, is strong in At. In our r²SCAN tests it raised four astatides' formation energies by 0.2 eV per At atom, lowered KAtF₄'s by as much, and narrowed the astatides' gaps by up to 0.9 eV.", "Without a U, the gap in r²SCAN+rVV10 of a compound with moments on an open d shell can be several times too narrow.", "With spin–orbit coupling a gap in r²SCAN+rVV10 is usually too narrow, so it needn't be nearer the real one than the gap without.", "r²SCAN+rVV10 can choose the wrong magnetic order, or give one to a crystal that really has none."], "caution": "Some of these results are doubtful; see the notes after them.", "values": {"refractive_index_at_long_wavelengths": 2.44, "electronic_permittivity": 5.97, "refractive_index_at_589_nm": 2.75, "refractive_index_at_589_nm_by_polarisation": {"across c": 2.53, "along c": 3.15}, "birefringence_at_long_wavelengths": 0.254, "birefringence_at_589_nm": 0.615, "abbe_number": null, "onset_of_direct_absorption_at_1_per_μm_eV": 2.38, "onset_above_band_gap_eV": 0.15, "onset_of_direct_absorption_at_10_per_μm_eV": 2.44, "direct_absorption_at_589_nm_per_μm": 0, "efficiency_of_an_ideal_solar_cell_0.5_μm_thick_by_direct_absorption_percent": 14.0}, "structure": {"cell": {"a": 7.357, "c": 6.821}, "sites": [["Hf", "1a", 0, 0, 0], ["V", "1b", 0, 0, 0.5], ["At", "6k", 0.3238, 0, 0.2523]], "relaxed_in": "r²SCAN+rVV10", "starting_structure": "a guess, made by putting other elements into another crystal's structure, with its cell estimated from like compounds, by learned potentials and a fit to DFT's volumes"}, "ground_state": {"method": "r²SCAN+rVV10", "program": "dft", "energy_above_hull_meV_per_atom": 0, "magnetic_order": "antiferromagnetic"}, "notes_on_the_results": {"notes": ["Every transition is moved up by 0.92 eV, which makes the least direct gap 2.33 eV, as in HSE06. The band gap in HSE06 is 2.24 eV, and without phonons nothing is absorbed between the two.", "The transition across r²SCAN+rVV10's least direct gap is weak: its Kane energy 2|p|²/m is 0.09 eV, as a mean over polarisations (0.14 across c and 0.00 along c). That is summed over the 2 transitions within about 0.03 eV of the lowest. The first transition at that point whose mean Kane energy is 1 eV or more lies 1.20 eV higher.", "The polarisations' onsets lie close together: their spread, from where one reaches 1 per μm to where all do, is 0.02 eV.", "Up to 9 eV, the mean ε₂, smoothed by 0.1 eV, has 5 peaks, of which the lowest in energy and the most prominent are 3.7 at 2.6 eV, 5.8 at 3.9 eV, 5.7 at 5.3 eV and 6.5 at 7.2 eV.", "The mean index rises by 0.1286 from 656 to 486 nm, for an Abbe number of 13.6, which doesn't count, since the crystal absorbs at or near those wavelengths.", "Sunlight (AM1.5G) offers 10.0 mA/cm² above the band gap of 2.24 eV, of which a film 500 nm thick on a mirror, with no reflection at its front, absorbs 7.9 by direct transitions. With only the radiative loss of a perfect absorber with that gap, a film's efficiency would be 14.0%.", "Spin–orbit coupling, which is left out, narrows the band gap by an estimated 0.53 eV, and may move the onsets by as much. The absorption at 589 nm could then be much stronger. A solar cell's efficiency could be far from this one.", "The remaining notes are on the crystal's structure and ground state.", "The ground state's band edges weren't searched for again with spin–orbit coupling, so its gap with that may be too wide."]}, "run_times": {"this_property": ["HSE06 single point with band energies (16 atoms, 12 k-points, bands at 3 k-points, spin-polarised): 2.6 min on 32 vCPUs (Intel Xeon).", "r²SCAN+rVV10 single point with independent-particle optics, 2 runs (16 atoms, 75 k-points, spin-polarised): 24 s (1 k-point for the optics, 49 empty bands) and 72 min (127 empty bands, k·p interpolation between the k-points) on 16 vCPUs.", "Together these used 21 vCPU-hours."]}}